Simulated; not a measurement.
{"formula": "Ba8IrAu2Zn", "space_group": "P2/m", "property": "Bader charges", "method": {"name": "r²SCAN, with Bader's analysis of the density", "program": "our DFT code", "known_error": "In our tests on over 100 crystals, our DFT code's and VASP's mean charges of an element differed by 0.01 e in the median, and by about 0.3 e at most, in perchlorates, where our DFT code's match a calculation with all the electrons."}, "notes": ["Sites are numbered by element in the order of the structure's list, and are given only where an element's atoms differ by 0.05 e or more.", "A Bader charge is not an oxidation state: in a salt it's usually smaller, and in an alloy it also counts how the atoms share the space.", "Our own script averages the atoms' charges, and gives any maximum of the density on a bond between two like atoms of a non-metal or metalloid to those atoms.", "The values leave out spin–orbit coupling."], "caution": "Some of these results are doubtful; see the notes after them.", "structure": {"cell": {"a": 7.663, "b": 9.728, "c": 7.735, "beta": 90.55}, "sites": [["Ba", "2m", 0.2772, 0, 0.7096], ["Ba", "2n", 0.2968, 0.5, 0.6873], ["Ba", "4o", 0.2008, 0.2265, 0.1872], ["Ir", "1a", 0, 0, 0], ["Au", "2l", 0.5, 0.2452, 0.5], ["Zn", "1b", 0, 0.5, 0]], "relaxed_in": "r²SCAN", "starting_structure": "a calculated one from the Alexandria database"}, "values": {"mean_charges_e": null}, "ground_state": {"method": "r²SCAN", "program": "our DFT code", "energy_above_hull_meV_per_atom": 34, "magnetic_order": "antiferromagnetic"}, "notes_on_the_results": {"notes": ["A run for this analysis departs from the ground state's: a moment differs by 0.17 μB. So one of the two isn't converged, or they are in different states. For that reason its figures, which follow, don't count as the crystal's values.", "Bader charges, in e, as each element's mean: Ba +0.91, Ir −2.22, Au −1.68 and Zn −1.67.", "Where an element's atoms differ, their charges by site are: Ba1 +0.87, Ba2 +0.98 and Ba3 +0.89.", "The atoms' regions have mean volumes, in Å³, of: Ba 44.5, Ir 49.9, Au 54.7 and Zn 61.0.", "The remaining notes are on the crystal's structure and ground state.", "DFT often gives a metal weak moments that the real one lacks, so this one's may not be real."]}, "run_times": {"this_property": ["Our DFT code, r²SCAN single point with Bader charges, 2 runs (24 atoms, 96 k-points, spin-polarised): 6.1 to 7.0 min each on 16 vCPUs (AMD EPYC)."]}}